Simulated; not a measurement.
{"formula": "Sr2OsH6", "space_group": "Fm-3m", "property": "dielectric response", "method": {"name": "r²SCAN perturbation theory, at 0 K", "program": "dft", "known_error": "In our tests against measurements, in r²SCAN, electronic permittivities under 5, in transition metals' compounds, were typically 10% off (4 crystals), and static ones under 20 were 4% off (85, mostly measured at room temperature)."}, "notes": ["The indices and the reflectance, at normal incidence, hold well below the gap and above the vibrations, and the polarisability is by Clausius and Mossotti's relation.", "Tensors have x along a and y in the plane of a and b, and a Born tensor is that of the atom at its site's listed position, with a row for each direction of the field.", "The listed frequencies are harmonic, at Γ and transverse, with each degenerate set given once. Stability away from Γ wasn't calculated.", "The values leave out spin–orbit coupling.", "The remaining notes are on the crystal's structure and ground state.", "The gap in r²SCAN is typically 20 to 30% too narrow, by our tests.", "With spin–orbit coupling a gap in r²SCAN is usually too narrow, so it needn't be nearer the real one than the gap without."], "structure": {"cell": {"a": 7.617}, "sites": [["Sr", "8c", 0.25, 0.25, 0.25], ["Os", "4a", 0, 0, 0], ["H", "24e", 0.2263, 0, 0]], "relaxed_in": "r²SCAN", "starting_structure": "a calculated one from the Materials Project"}, "values": {"static_permittivity": 9.58, "electronic_permittivity": 3.98, "ionic_permittivity": 5.6, "refractive_index": 2.0, "principal_refractive_indices": [1.995, 1.995, 1.995], "birefringence": 0.0, "reflectance_below_the_gap": 0.11, "electronic_polarisability_Å3_per_formula_unit": 13.1, "static_permittivity_tensor": [[9.58, 0, 0], [0, 9.58, 0], [0, 0, 9.58]], "electronic_permittivity_tensor": [[3.98, 0, 0], [0, 3.98, 0], [0, 0, 3.98]], "born_charges_e": [{"site": "Sr", "mean": 2.24}, {"site": "Os", "mean": -2.64}, {"site": "H", "mean": -0.31, "tensor": [[-0.91, 0, 0], [0, -0.01, 0], [0, 0, -0.01]]}], "infrared_active_frequencies_cm-1": [132, 860, 1613], "permittivity_that_each_adds": [5.33, 0.0, 0.27], "other_optical_frequencies_cm-1": [137, 494, 792, 818, 1876, 1909], "highest_polar_longitudinal_frequency_cm-1": 1667}, "ground_state": {"method": "r²SCAN", "program": "dft", "energy_above_hull_meV_per_atom": 0, "magnetic_order": "none"}, "notes_on_the_results": {"notes": ["Of the 5.60 that the ions add to the mean permittivity, 5.33 comes from the vibration at 132 cm⁻¹ (kinetic energy 53% Sr and 47% Os). The polar vibrations' mean frequency, weighted by what each adds and taken over inverse squares, is 135 cm⁻¹.", "The lowest optical vibration's kinetic energy is 53% Sr and 47% Os, and the highest one's 100% H.", "The structure's symmetry forbids piezoelectricity."]}, "run_times": {"this_property": ["r²SCAN DFPT Γ-point phonons, permittivity and Born charges with their ground state (9 atoms, 5×5×5 k-mesh, further k-points of its own for the field's response): 16 s on 4 vCPUs (AMD EPYC)."]}}